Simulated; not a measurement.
{"material": "amorphous SiO₂/largely crystalline HfO₂ with an oxide layer of 50% Ba and 50% Dy", "family": "dipole layers between amorphous silica and largely crystalline hafnia", "design": {"dopant": "Dy", "codopant": "Ba", "share": 50}, "added_cations_1e14_per_cm2": {"Ba": 3.63, "Dy": 3.63}, "method": "Learned potentials made this structure. NEP89 quenched the two films, and PET-MAD relaxed them, and then, with every mass set to 25 u, melted the middle of the stack at 5000 K, held it at 3200 K for 4.5 ps, cooled it to 1400 K in 9 ps and then to 100 K, and relaxed it. r²SCAN in our DFT code at 500 eV (PAW, Γ point, dipole correction) then relaxed it for up to 12 steps, towards 0.12 eV/Å. Atoms tagged 0 stayed where the potentials put them, and those tagged 2 moved as one body. The undoped stacks' and crystalline oxides' values were calculated beforehand in our DFT code, with the same PAW files. A threshold shift is the vacuum step of a blank, which is the same stack with a layer of HfO₂, less this stack's. The learned potential is poor for open 4f shells, so it melted Y in place of Dy, and only the DFT relaxation tells the two apart. There Dy is trivalent, with its 4f electrons held in the core, so their levels are left out of the gap.", "check_against_measurements": "This method missed its check: for six elements, differences between mean shifts were 0.32 V off, where 0.25 was allowed and predicting no change gives 0.44. That supports a large change's direction, and not its size. The other quantities are unchecked. No measured shift was compared for Ba. Measured with Dy alone, in other stacks: about −0.25 V from a 1 nm cap, of which an unknown share reached the interface (Van Elshocht et al., Journal of Vacuum Science and Technology B 27, 209, 2009).", "limits": "There is no silicon channel, gate metal or fixed charge, and the layer was put at the interface by hand. The potentials have no explicit long-range electrostatics. PET-MAD's energies favour large dipoles more than r²SCAN's do, so it probably exaggerates differences between layers. The slab's free faces can set its gap. The melt's height is fixed by an assumed volume for each oxide, which the added thickness mostly repeats.", "note": "This is one small glass. Its step scatters from glass to glass by 0.6 to 1.2 V, depending on the layer, so only the mean of many is a prediction. A state's shares are as our DFT code divides it among the atoms, and another division would give other shares.", "caution": "Some of these results are doubtful; see the notes after them.", "zero_of_the_shifts": "The blank only adds HfO₂ to HfO₂, which should shift nothing, yet its vacuum step lies 0.26 ± 0.05 V from that of the stack with no layer, for an unknown cause. So the zero of these shifts is unsure by about that much, and those from the blank were mostly more negative than the measured ones.", "threshold_shift_of_all_cells_V": {"mean": -0.98, "standard_error": 0.08, "cells": 128, "mean_from_the_stack_with_no_layer": -0.715}, "r2SCAN": {"vacuum_step_hafnia_less_silica_eV": -0.548, "slab_gap_eV": 4.329, "highest_filled_state_shares": {"Si": 0.0, "O": 0.95, "Hf": 0.05, "Dy": 0.0, "Ba": 0.0}, "lowest_empty_state_shares": {"Si": 0.0, "O": 0.44, "Hf": 0.52, "Dy": 0.02, "Ba": 0.02}, "threshold_shift_V": -0.996, "largest_force_left_eV_per_angstrom": 0.106, "dopants": {"Ba": {"effective_coordination_number": 5.99, "oxygen_bond_angstrom": 2.761, "share_of_its_oxygens_on_Si": 0.28, "share_of_its_oxygens_on_Hf": 0.84}, "Dy": {"effective_coordination_number": 5.12, "oxygen_bond_angstrom": 2.228, "share_of_its_oxygens_on_Si": 0.53, "share_of_its_oxygens_on_Hf": 0.53}}, "Si_O_Si_bridges": 43, "oxygens_on_one_Si": 10, "O_O_bonds": 0}, "structure_from_the_learned_potentials": {"cell_angstrom": [10.5, 10.5, 29.0], "elements": "Si O Si Si Si O O O O Si O O Si O O O O O Si O O Si O O Si Si O Si O Si O O O O Si O O Si O Si O O O Si Si O Si Si Si O Si O O O Si O O O O O O O O Si O O O O O Si O O Hf O Hf O O O O O O Hf O O O Hf Hf O Hf O O Hf Hf Hf O O Hf O Hf O O Hf Hf Hf O Hf O O O Hf O O Hf Hf Hf O O O O O O Hf O O Hf O O O O O O O O O O Hf O O Hf Hf O O O O O Dy Dy O O O O Dy Ba O Ba Dy O O O O Ba Ba", "tags": "000010011100010000011100110110011101101110000110110000111001101111001000221212122212212122222111211121122122221122122121122111222221111112111111111111111111111111", "positions_angstrom": [[8.664, 9.329, 6.037], [10.185, 8.838, 5.976], [7.684, 6.596, 5.89], [7.259, 2.282, 8.316], [8.782, 8.924, 10.998], [2.057, 10.131, 5.958], [5.978, 1.662, 7.523], [2.492, 5.783, 11.121], [4.526, 7.416, 11.717], [2.715, 2.336, 8.938], [9.453, 3.037, 5.044], [3.985, 9.291, 7.434], [4.941, 5.082, 6.064], [10.017, 9.406, 10.024], [10.035, 4.465, 7.293], [1.264, 8.725, 8.022], [8.048, 9.364, 7.558], [1.68, 3.224, 8.09], [7.469, 8.053, 8.357], [3.564, 9.817, 12.434], [3.582, 7.288, 9.234], [1.998, 9.494, 12.159], [6.226, 5.941, 5.547], [8.746, 0.332, 5.427], [5.191, 4.328, 8.99], [3.866, 6.433, 10.584], [8.416, 2.32, 7.201], [8.447, 1.422, 10.973], [4.091, 3.162, 9.182], [5.539, 1.998, 5.977], [4.389, 0.881, 5.706], [6.009, 7.533, 15.736], [0.474, 7.087, 10.005], [7.776, 1.371, 9.521], [3.386, 0.126, 6.748], [2.098, 1.933, 10.392], [0.498, 4.637, 9.776], [2.026, 5.938, 5.911], [8.324, 10.408, 11.589], [4.803, 9.083, 11.675], [6.698, 3.7, 8.924], [6.88, 1.986, 5.054], [7.811, 8.13, 5.289], [4.512, 8.522, 8.735], [0.859, 4.606, 8.207], [9.993, 1.947, 10.938], [1.016, 1.798, 11.601], [1.22, 8.806, 6.401], [0.876, 5.776, 10.858], [5.017, 5.312, 10.29], [9.922, 4.499, 5.664], [8.8, 5.603, 5.268], [1.813, 5.718, 7.512], [5.887, 7.891, 8.216], [7.434, 8.346, 16.096], [0.992, 2.839, 12.813], [7.713, 2.358, 12.05], [4.932, 5.23, 7.667], [3.539, 5.602, 5.445], [2.017, 9.086, 10.569], [1.117, 0.338, 12.3], [0.9, 5.006, 5.148], [4.836, 9.432, 10.068], [0.847, 8.591, 9.575], [7.784, 8.161, 9.942], [8.935, 7.99, 12.282], [4.967, 3.49, 5.753], [1.839, 7.519, 5.658], [1.443, 8.394, 13.171], [8.409, 1.913, 5.63], [7.998, 6.759, 7.505], [3.024, 1.074, 7.991], [6.306, 5.285, 22.43], [7.417, 3.535, 22.14], [4.829, 1.954, 16.861], [10.139, 0.033, 21.942], [5.138, 6.98, 18.479], [7.748, 1.786, 23.954], [6.374, 5.294, 20.263], [4.939, 1.782, 23.906], [10.138, 3.528, 21.938], [3.641, 0.032, 23.529], [6.276, 8.828, 20.25], [2.169, 0.032, 22.137], [7.419, 0.037, 22.141], [5.181, 0.037, 19.765], [1.054, 1.782, 22.419], [8.884, 7.742, 19.784], [1.056, 8.782, 22.422], [2.497, 8.783, 23.952], [2.496, 1.785, 23.945], [8.893, 3.532, 23.527], [1.056, 5.281, 22.42], [10.256, 3.582, 19.746], [3.96, 3.759, 17.714], [9.197, 3.694, 16.773], [6.306, 8.786, 22.428], [7.471, 9.714, 15.275], [7.214, 6.924, 19.192], [1.306, 3.642, 18.306], [4.89, 0.035, 21.946], [3.841, 7.049, 19.937], [0.219, 7.039, 19.744], [8.893, 0.035, 23.529], [7.75, 5.283, 23.956], [9.224, 5.658, 16.43], [10.191, 1.783, 23.899], [4.94, 5.284, 23.905], [2.168, 7.032, 22.138], [6.303, 1.786, 22.43], [0.863, 5.235, 20.388], [2.194, 7.087, 18.787], [3.642, 7.031, 23.53], [3.639, 3.532, 23.529], [7.514, 3.287, 15.663], [10.136, 7.031, 21.938], [4.94, 8.782, 23.902], [3.577, 1.433, 19.495], [2.496, 5.282, 23.951], [8.644, 7.416, 15.385], [6.282, 1.74, 20.281], [8.896, 7.033, 23.53], [7.75, 8.789, 23.956], [1.144, 1.931, 20.305], [2.958, 3.387, 19.473], [0.903, 8.891, 20.337], [4.888, 7.033, 21.946], [10.191, 5.28, 23.895], [4.888, 3.533, 21.947], [2.168, 3.534, 22.134], [10.192, 8.778, 23.898], [3.555, 9.271, 19.618], [8.757, 4.864, 19.555], [6.622, 3.073, 17.611], [8.704, 2.052, 14.53], [1.913, 0.066, 19.652], [8.803, 2.281, 19.502], [7.418, 7.036, 22.146], [5.328, 5.782, 16.683], [7.186, 3.497, 19.479], [3.54, 5.129, 20.111], [3.229, 1.159, 16.157], [7.342, 5.83, 17.461], [10.377, 6.382, 17.876], [7.564, 8.489, 17.688], [10.361, 7.122, 13.751], [7.114, 0.569, 13.739], [1.018, 0.04, 17.988], [6.08, 9.361, 12.571], [6.047, 1.838, 15.247], [5.947, 4.594, 15.268], [1.874, 5.594, 17.152], [3.68, 9.062, 16.608], [0.016, 5.54, 12.192], [6.661, 6.645, 13.327], [9.446, 3.534, 12.978], [3.549, 6.415, 16.157], [8.467, 4.832, 14.449], [5.414, 0.277, 17.809], [0.507, 5.773, 15.406], [8.757, 10.245, 19.442], [0.727, 1.793, 16.121]]}, "structure_after_r2SCAN": {"cell_angstrom": [10.5, 10.5, 29.0], "elements": "Si O Si Si Si O O O O Si O O Si O O O O O Si O O Si O O Si Si O Si O Si O O O O Si O O Si O Si O O O Si Si O Si Si Si O Si O O O Si O O O O O O O O Si O O O O O Si O O Hf O Hf O O O O O O Hf O O O Hf Hf O Hf O O Hf Hf Hf O O Hf O Hf O O Hf Hf Hf O Hf O O O Hf O O Hf Hf Hf O O O O O O Hf O O Hf O O O O O O O O O O Hf O O Hf Hf O O O O O Dy Dy O O O O Dy Ba O Ba Dy O O O O Ba Ba", "tags": "000010011100010000011100110110011101101110000110110000111001101111001000221212122212212122222111211121122122221122122121122111222221111112111111111111111111111111", "positions_angstrom": [[8.664, 9.329, 6.037], [10.185, 8.838, 5.976], [7.684, 6.596, 5.89], [7.259, 2.282, 8.316], [8.812, 8.966, 10.962], [2.057, 10.131, 5.958], [5.978, 1.662, 7.523], [2.561, 5.757, 11.108], [4.551, 7.486, 11.688], [2.743, 2.35, 8.923], [9.453, 3.037, 5.044], [3.985, 9.291, 7.434], [4.941, 5.082, 6.064], [10.027, 9.429, 9.963], [10.035, 4.465, 7.293], [1.264, 8.725, 8.022], [8.048, 9.364, 7.558], [1.68, 3.224, 8.09], [7.469, 8.053, 8.357], [3.631, 9.929, 12.372], [3.581, 7.297, 9.237], [2.069, 9.575, 12.115], [6.226, 5.941, 5.547], [8.746, 0.332, 5.427], [5.214, 4.345, 8.993], [3.912, 6.462, 10.588], [8.416, 2.32, 7.201], [8.526, 1.449, 10.891], [4.11, 3.184, 9.163], [5.539, 1.998, 5.977], [4.389, 0.881, 5.706], [6.288, 7.706, 15.464], [0.579, 7.129, 10.01], [7.813, 1.334, 9.466], [3.386, 0.126, 6.748], [2.175, 1.939, 10.383], [0.508, 4.669, 9.767], [2.026, 5.938, 5.911], [8.398, 10.461, 11.549], [4.858, 9.152, 11.638], [6.717, 3.702, 8.927], [6.88, 1.986, 5.054], [7.811, 8.13, 5.289], [4.512, 8.522, 8.735], [0.859, 4.606, 8.207], [10.076, 1.953, 10.844], [1.072, 1.83, 11.563], [1.22, 8.806, 6.401], [0.953, 5.802, 10.827], [5.071, 5.348, 10.28], [9.922, 4.499, 5.664], [8.8, 5.603, 5.268], [1.813, 5.718, 7.512], [5.887, 7.891, 8.216], [7.701, 8.492, 15.809], [1.049, 2.916, 12.73], [7.781, 2.448, 11.891], [4.932, 5.23, 7.667], [3.539, 5.602, 5.445], [2.047, 9.212, 10.517], [1.164, 0.398, 12.312], [0.9, 5.006, 5.148], [4.856, 9.472, 10.026], [0.879, 8.639, 9.573], [7.788, 8.187, 9.934], [9.021, 8.013, 12.208], [4.967, 3.49, 5.753], [1.839, 7.519, 5.658], [1.574, 8.438, 13.1], [8.409, 1.913, 5.63], [7.998, 6.759, 7.505], [3.024, 1.074, 7.991], [6.652, 5.64, 22.05], [7.764, 3.89, 21.76], [4.95, 2.219, 16.696], [10.485, 0.388, 21.562], [5.398, 7.32, 18.167], [8.095, 2.141, 23.574], [6.71, 5.626, 19.927], [5.286, 2.138, 23.526], [10.484, 3.883, 21.558], [3.988, 0.388, 23.149], [6.605, 9.176, 19.881], [2.516, 0.387, 21.757], [7.766, 0.392, 21.76], [5.511, 0.372, 19.396], [1.401, 2.137, 22.039], [9.217, 8.104, 19.415], [1.402, 9.138, 22.042], [2.844, 9.139, 23.572], [2.843, 2.14, 23.565], [9.24, 3.888, 23.147], [1.402, 5.636, 22.04], [10.545, 3.911, 19.37], [4.165, 4.228, 17.338], [9.352, 3.799, 16.637], [6.653, 9.142, 22.048], [7.832, 9.856, 14.991], [7.493, 7.317, 18.9], [1.576, 3.944, 17.923], [5.236, 0.39, 21.566], [4.096, 7.412, 19.604], [0.547, 7.385, 19.381], [9.24, 0.39, 23.149], [8.097, 5.639, 23.576], [9.445, 5.768, 16.332], [10.538, 2.139, 23.518], [5.287, 5.639, 23.524], [2.514, 7.388, 21.758], [6.65, 2.141, 22.049], [1.226, 5.548, 19.993], [2.498, 7.444, 18.409], [3.989, 7.387, 23.15], [3.986, 3.888, 23.149], [7.663, 3.468, 15.47], [10.483, 7.387, 21.558], [5.286, 9.137, 23.522], [3.94, 1.856, 18.902], [2.843, 5.638, 23.57], [8.924, 7.518, 15.235], [6.567, 2.087, 19.92], [9.242, 7.388, 23.15], [8.096, 9.144, 23.575], [1.561, 2.312, 19.94], [3.191, 3.763, 19.172], [1.255, 9.244, 19.957], [5.235, 7.388, 21.565], [10.538, 5.636, 23.515], [5.235, 3.888, 21.566], [2.515, 3.89, 21.753], [10.538, 9.133, 23.518], [3.862, 9.662, 19.223], [9.107, 5.216, 19.146], [6.733, 3.402, 17.384], [8.835, 2.205, 14.341], [2.21, 0.429, 19.244], [9.091, 2.609, 19.31], [7.764, 7.391, 21.765], [5.515, 5.873, 16.52], [7.487, 3.844, 19.179], [3.876, 5.484, 19.762], [3.429, 1.383, 15.92], [7.553, 6.055, 17.225], [10.703, 6.71, 17.53], [7.799, 8.739, 17.387], [10.484, 7.165, 13.657], [7.211, 0.742, 13.607], [1.108, 0.442, 17.717], [6.142, 9.45, 12.503], [6.194, 2.04, 15.07], [6.131, 4.795, 15.009], [2.169, 5.853, 16.813], [4.146, 9.226, 16.257], [0.079, 5.582, 12.135], [6.767, 6.67, 13.17], [9.503, 3.644, 12.799], [3.862, 6.669, 15.824], [8.656, 4.966, 14.304], [5.773, 0.533, 17.459], [0.698, 5.736, 15.193], [9.096, 10.59, 18.938], [0.966, 2.133, 15.726]]}, "notes_on_the_results": {"known_limit": "Where our DFT code holds a lanthanide's 4f shell in the core, it uses pslibrary's PAW files with an added f projector. That projector was set by agreement with VASP, so a repeat in VASP isn't wholly independent. "}, "run_times": ["melt and quench of 2 cells with the learned potential PET-MAD, 64 runs (162 atoms): 2,044 to 5,319 s each on 4 vCPUs (AMD EPYC, Intel Xeon).", "r²SCAN relaxation in our DFT code, 128 runs (162 atoms): 120 to 1,355 s each on 16 vCPUs (AMD EPYC, Intel Xeon).", "HSE06 single point in our DFT code, 4 runs (162 atoms): 487 to 841 s each on 16 vCPUs (AMD EPYC)."]}